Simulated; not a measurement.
{"formula": "V4GaC2Sb", "space_group": "P-6m2", "property": "plasma frequency and Fermi velocity", "method": {"name": "r²SCAN", "program": "The DFT code and BoltzTraP2 26.3.1", "known_error": "In our tests on 28 metals, its plasma frequencies missed the measured ones by 13% in the median and were mostly too high, most of all in the magnets Fe and FeSn, at 1.7 and 2.6 times the measured."}, "notes": ["BoltzTraP2 interpolated the bands from 192 irreducible k-points. The sums over the Fermi surface are at 300 K, without spin–orbit coupling. The plasma frequency is Drude's, unscreened. All electrons are taken to have one mean free path λ, which isn't calculated. Correlations that make electrons heavier are left out.", "These are the figures of the magnetic order that is given, and can change much with that order.", "The remaining notes are on the crystal's structure and ground state.", "r²SCAN can give a metal moments that are too large, or that the real one lacks, and can choose the wrong order."], "caution": "The crystal's structure or ground state is in some doubt; see the notes after the results.", "structure": {"cell": {"a": 3.06, "c": 12.552}, "sites": [["V", "2g", 0, 0, 0.3262], ["V", "2h", "1/3", "2/3", 0.1627], ["Ga", "1a", 0, 0, 0], ["C", "2i", "2/3", "1/3", 0.2446], ["Sb", "1d", "1/3", "2/3", 0.5]], "relaxed_in": "r²SCAN", "starting_structure": "a calculated one from the Open Quantum Materials Database"}, "values": {"plasma_frequency_eV": 3.67, "rms_fermi_velocity_1e5_m_per_s": 3.53, "resistivity_times_mean_free_path_1e-16_ohm_m2": 13.8, "lowest_plasma_frequency_eV": 2.24, "highest_plasma_frequency_eV": 4.2, "resistivity_times_mean_free_path_along_best_axis_1e-16_ohm_m2": 10.5, "resistivity_times_mean_free_path_along_worst_axis_1e-16_ohm_m2": 38.4, "spin_polarisation_of_current_percent": -17}, "ground_state": {"method": "r²SCAN", "program": "dft", "energy_above_hull_meV_per_atom": 107, "magnetic_order": "ferromagnetic", "kind_of_order_is_decided_in_this_method": false}, "notes_on_the_results": {"notes": ["The plasma frequency is 4.20 eV in the ab plane and 2.24 along c, with a root mean square of 3.67.", "The resistivity times λ is 10.5 × 10⁻¹⁶ Ω m² in the ab plane and 38.4 along c, with a harmonic mean of 13.8.", "The mean plasma frequency is 2.36 eV for the majority spin and 2.80 eV for the minority spin, which add in squares. In these sums the two spins have 0.25 and 0.28 states per eV and atom, with root-mean-square velocities of 3.30 and 3.72 × 10⁵ m/s. With one relaxation time, the current's spin polarisation is 17%, in favour of the minority spin.", "The remaining notes are on the crystal's structure and ground state.", "The magnetic order is undecided, since the lowest states are too close to rank with confidence."]}, "run_times": {"this_property": ["r²SCAN single point with band energies, 3 runs (8 atoms, 1,024 k-points, spin-polarised): from 15 s (bands at 81 k-points) to 25 s (bands at 320 k-points) on 16 vCPUs (AMD EPYC), summing to 62 s.", "BoltzTraP2, band interpolation and Boltzmann transport, 2 runs (8 atoms, 13 bands): 10 s (81 irreducible k-points) and 10 s (192 irreducible k-points) on 4 vCPUs (AMD EPYC).", "Together these used 18 vCPU-minutes."]}}